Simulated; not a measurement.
{"material": "amorphous B₅₂Si₄₈ oxide", "family": "silicate glasses and oxynitrides", "design": {"base": "B", "second": "Si", "second_percent": 48, "third": null, "third_percent": 0, "fourth": null, "fourth_percent": 0, "nitrogen": 0}, "nominal_atomic_percent": {"B": 18.98, "O": 63.5, "Si": 17.52}, "method": "The learned potential PET-MAD-S 1.6 cooled 6 melts of about 100 atoms (starting temperature 3700 to 4500 K) at 100 to 120 K/ps, with its pressure corrected to DFT's, to 45% of their starting temperature, and then to 300 K in a few ps. r²SCAN+rVV10 then relaxed each glass's atoms and volume at 0 K. Springs kept the hot anions from pairing. So fast a quench leaves more disorder than a real glass has, and the composition may really crystallise or unmix. VASP then calculated the cells in r²SCAN+rVV10 at one k-point, without spin. A learned potential proposes how the ions follow a strain or a field, and directions in which it slides are pinned. That can leave one cell's modulus a fifth too high. The moduli are Voigt's averages, an upper bound. Neighbours are counted within 1.32 times the cation's usual distance to its three nearest anions, and their means are over the cations. The mean bond length averages each kind of bond's median. The formation energy is from the elements' crystals and molecules, with no correction. The electrons' responses are plain r²SCAN's. The spectrum is of independent electrons on a finer mesh, with the empty bands raised by HSE06's shift. Tauc's line is fitted where α is 30,000 to 200,000 per cm, and no gap is given where it ends well below the cells' lowest transitions. The index is at 633 nm, from ε∞ in a finite field, with that spectrum's dispersion.", "check_against_measurements": {"summary": "Against measurements on dense films and bulk glasses of oxides and oxynitrides, this method's mean error, and its root-mean-square error in a change, were: density 1% low and 5% (45 cases); Young's modulus 18% low and 21% (29 cases); index 1% high and 3% (34 cases); dielectric constant κ 3% low and 37% (76 cases); Tauc gap 13% low and 23% (31 cases, and 1 with no value). Over amorphous materials of all sorts, they were 1% high and 2% for 50 bond lengths, and 1% high and 13% for 53 coordination numbers. No formation energy or thermal conductivity was compared.", "properties": {"density": {"bar": "met", "least_change_taken_as_resolved": "12%"}, "Young's modulus": {"bar": "missed, with an error in a change of 21% (23% among films), against a bar of 11% and 64% for predicting no change", "least_change_taken_as_resolved": "26%"}, "refractive index": {"bar": "missed, with an error in a change of 4.1% among films, against a bar of 3.5% and 19% for predicting no change", "least_change_taken_as_resolved": "7%"}, "dielectric constant κ": {"bar": "missed, with an error in a change of 37% (45% among films), against a bar of 15% and 90% for predicting no change", "least_change_taken_as_resolved": "57%"}, "Tauc gap": {"bar": "missed, with an error in a change of 23%, against a bar of 9% and 39% for predicting no change", "least_change_taken_as_resolved": "26%"}, "mean bond length": {"bar": "missed, with an error in a change of 2.7% among films, against a bar of 2% and 22% for predicting no change", "least_change_taken_as_resolved": "4%"}, "mean coordination number": {"bar": "missed, with an error in a change of 13% (15% among films), against a bar of 10% and 69% for predicting no change", "least_change_taken_as_resolved": "17%"}}}, "density_g_per_cm3": {"mean": 2.117, "standard_error": 0.033, "cells": 6}, "youngs_modulus_gpa": {"mean": 42.922, "standard_error": 2.784, "cells": 6}, "refractive_index": {"mean": 1.477, "standard_error": 0.01, "cells": 4}, "static_dielectric_constant": {"mean": 3.669, "standard_error": 0.081, "cells": 4}, "tauc_gap_ev": {"mean": 8.072, "standard_error": 0.097, "cells": 4}, "mean_coordination": {"mean": 3.475, "standard_error": 0.008, "cells": 6}, "mean_bond_length_angstrom": {"mean": 1.506, "standard_error": 0.001, "cells": 6}, "formation_energy_ev_per_atom": {"mean": -2.749, "standard_error": 0.008, "cells": 6}, "neighbours": {"B": {"O": {"number": 2.991, "median_distance_angstrom": 1.367}}, "O": {"B": {"number": 0.895, "median_distance_angstrom": 1.367}, "Si": {"number": 1.102, "median_distance_angstrom": 1.62}}, "Si": {"O": {"number": 4.0, "median_distance_angstrom": 1.62}}}, "spectrum": {"note": "Near and below the gap it includes the defect states that so fast a quench leaves.", "photon_energy_ev": [7.1, 7.6, 8.1, 8.6, 9.1, 9.6, 10.1, 10.6, 11.1], "epsilon_2": [0.002, 0.011, 0.039, 0.137, 0.453, 0.984, 1.492, 1.775, 1.813]}, "notes_on_the_results": {"remarks": ["HSE06's highest filled and lowest empty levels at Γ, which may be a defect's, lie 7.47, 7.54, 7.45, 6.08 eV apart in the cells. It puts the six levels on each side of the gap 1.14 eV further apart, on average, than r²SCAN does.", "Tauc's line is fitted to the cells' mean r²SCAN spectrum of independent electrons, raised by that much, where α is 30,000 to 200,000 cm⁻¹. α first reaches 10,000 cm⁻¹ at 8.15 eV and 100,000 cm⁻¹ at 9.05 eV.", "The cells' own indices are 1.493, 1.468, 1.452, 1.495, and those cells' mean density is 2.112 g/cm³."]}, "run_times": ["melt and quench on the learned potential PET-MAD-S 1.6, 6 runs (96 to 104 atoms): 3,014 to 6,203 s each on 4 vCPUs (AMD EPYC, Intel Xeon).", "r²SCAN+rVV10 relaxation in VASP, 6 runs (96 to 104 atoms): 310 to 1,153 s each on 16 vCPUs (AMD EPYC, Intel Xeon).", "r²SCAN response to a field in VASP, 4 runs (96 to 104 atoms): 764 to 1,649 s each on 16 vCPUs (AMD EPYC, Intel Xeon).", "r²SCAN+rVV10 force constants in VASP, 4 runs (96 to 104 atoms): 373 to 848 s each on 16 vCPUs (AMD EPYC, Intel Xeon).", "r²SCAN+rVV10 elastic constants in VASP, 6 runs (96 to 104 atoms): 636 to 1,137 s each on 16 vCPUs (AMD EPYC, Intel Xeon).", "HSE06 levels in VASP, 4 runs (96 to 104 atoms): 110 to 167 s each on 16 vCPUs (AMD EPYC, Intel Xeon).", "r²SCAN optical spectrum in VASP, 4 runs (96 to 104 atoms): 297 to 465 s each on 16 vCPUs (AMD EPYC, Intel Xeon).", "r²SCAN response to a field in VASP (again, by damped steps, as the Born charges had missed their sum rule), 3 runs (96 to 104 atoms): 1,152 to 2,399 s each on 16 vCPUs (Intel Xeon)."]}